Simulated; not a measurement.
{"formula": "MnScCl5", "space_group": "C2/c", "property": "effective masses", "method": {"name": "r²SCAN+U+rVV10 without spin–orbit coupling or phonons, as the bare bands' conductivity masses, averaged over each edge's carriers at 300 K", "program": "The DFT code and BoltzTraP2 26.3.1"}, "notes": ["A carrier's mass is the harmonic mean over directions.", "The distance to the next band is the least at one k-point, among the states within 0.1 eV of the edge.", "The moments are held in their order, which a real crystal may have lost at 300 K. Another order, even of nearly the same energy, can halve or double a heavy mass.", "Values are capped at 50 mₑ. A heavier mass is only rough, and the interpolation's noise can make it far too light.", "These masses can depend strongly on the U, and with the same U two codes differed by a quarter in one of our tests. Real carriers in such a crystal may hop as small polarons, which are left out.", "Coordinates of k are in the reciprocal axes of the conventional cell.", "The remaining notes are on the crystal's structure and ground state.", "In our tests on five chlorides and bromides, the gap in r²SCAN with a U was up to 1.5 eV too narrow.", "r²SCAN+U+rVV10 can choose the wrong magnetic order, or give one to a crystal that really has none."], "caution": "Some of these results are doubtful; see the notes after them.", "values": {"electron_mass_mₑ": 3.2, "electron_masses_by_direction_mₑ": {"along [101]": 1.1, "at 2° from [10−1]": 32, "along b": "over 50"}, "electron_density_of_states_mass_mₑ": 9.9, "effective_density_of_conduction_states_at_300_K_per_cm3": 7.8e+20, "conduction_bottom_at": "near k = (0.5, 0, −0.5)", "distance_to_the_next_conduction_band_of_its_spin_eV": 0.03, "hole_mass_mₑ": 11, "hole_masses_by_direction_mₑ": {"at 14° from the normal to the bc plane": 7.7, "along b": 13, "at 14° from c": 14}, "hole_density_of_states_mass_mₑ": 9.3, "effective_density_of_valence_states_at_300_K_per_cm3": 7.1e+20, "valence_top_at": "Γ", "distance_to_the_next_valence_band_of_its_spin_eV": 0.07}, "structure": {"cell": {"a": 9.715, "b": 8.889, "c": 9.856, "beta": 119.89}, "sites": [["Mn", "4e", 0, 0.1428, 0.25], ["Sc", "4c", 0.25, 0.25, 0], ["Cl", "4e", 0, 0.694, 0.25], ["Cl", "8f", 0.1132, 0.3152, 0.1474], ["Cl", "8f", 0.1821, -0.021, 0.986]], "relaxed_in": "r²SCAN+U+rVV10 (U = 1.7 eV on Mn)", "starting_structure": "a calculated one from the Alexandria database"}, "ground_state": {"method": "r²SCAN+U+rVV10", "program": "dft", "energy_above_hull_meV_per_atom": 92, "magnetic_order": "antiferromagnetic"}, "notes_on_the_results": {"notes": ["Electrons, whose edge lies at a point near k = (0.5, 0, −0.5): 1.12 mₑ along [101], 31.9 at 2° from [10−1] and 190 along b, with a harmonic mean of 3.22. Their density-of-states mass, with all bands and valleys, is 9.91 mₑ. At the edge's own wavevector, the next band of its spin lies 0.09 eV higher. Among the states within 0.1 eV of the edge, that vertical distance falls to about 0.03 eV."], "on_the_method": {"known_error": "We have no test on magnets or on bands as narrow as its electrons' and holes', whose masses depend strongly on the functional and the U, and whose real carriers often hop as small polarons."}}, "run_times": {"this_property": ["r²SCAN+U+rVV10 single point with band energies, 6 runs (14 atoms, 128 k-points, spin-polarised): from 23 s (bands at 55 k-points) to 2.1 min (bands at 320 k-points) on 16 vCPUs, summing to 4.9 min.", "BoltzTraP2, band interpolation and Boltzmann transport (14 atoms, 20 bands, 576 irreducible k-points): 9 s on 4 vCPUs (Intel Xeon).", "Together these used 79 vCPU-minutes."]}}